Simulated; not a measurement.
{"material": "amorphous Hf₀.₆Ti₀.₄O₂ on monolayer MoSe₂", "family": "amorphous insulators on monolayer channels", "design": {"channel": "MoSe2", "host": "Hf", "guest": "Ti", "share": 0.4, "nitrogen": 0}, "what": "one periodic stack of amorphous Hf₀.₆Ti₀.₄O₂ and monolayer MoSe₂, with two interfaces", "formula": "Hf24Mo12Ti16H8O84Se24", "method": "A stack is periodic, with one perfect trigonal prismatic sheet of 12 formula units between the two faces of a film of the insulator. The film was melted and quenched alone by the learned potential PET-MAD, with every mass set to 25 u, and four hydrogens on each face, which extra anions balance (two H₂O in an oxide). Restraints kept it within 21 Å, the anions apart, and each hydrogen on an anion near its face. That potential, with D3's dispersion, laid the sheet on the film and set the stack's height. Then r²SCAN+rVV10 relaxed its atoms for up to about eight steps at Γ, and r²SCAN at one other k-point lined up the sheet and the film's middle by the potentials at their atoms. The insulator's edges are medians over 6 cells of the glass alone, which PET-MAD quenched and r²SCAN relaxed. They are from PBE0 with 1/ε∞ of exact exchange, in one snapshot of PET-MAD's zero-point and 300 K vibrations. The sheet is cut from the 2H crystal, as r²SCAN+rVV10 relaxes that. Its edges are the free sheet's in HSE06, each moved as spin–orbit coupling moves r²SCAN's. The code is our DFT code, but for the crystal, the spin–orbit shifts and the glass's ε∞, which are VASP's.", "check_against_measurements": {"summary": "This method failed its check, against 20 barriers for holes by photoemission on MoS₂ and WS₂ of one or more layers. A change of insulator was 1.31 eV off (root mean square), where 0.5 was allowed and predicting no change gives 1.28. The values were 1.0 eV off, and the worst, one each of TiO₂ and ZnO, 2.5 eV. Three changes of channel on silica were 0.95 eV off, against 0.57. Six conduction edges by internal photoemission were from 0.4 eV too low to 1.4 eV too high. These figures are from before hydrogen was tethered to the anions in the melt. The channel's gap, which the barrier for electrons subtracts, is unchecked, as are the density, the permittivity and the bonds.", "properties": {}}, "caveats": ["The barriers rest on the dipoles of the film's faces, which the potential and the assumed amount of hydrogen set, and the standard errors leave that out. The potential feels no long-range field, and nothing keeps a film unpolarised. So a stack's barriers are for the film's middle, between faces whose own can differ by 2 eV. An insulator that is grown on a sheet may meet it quite differently, and its screening of the sheet's gap isn't included.", "A stack has a gap if r²SCAN gives it over 0.3 eV at its one k-point. The others are averaged in, and the mean is unsound if they are the majority.", "By our own rule, a cell is partly crystallised if its cations' strongest Bragg peak is over half a perfect crystal's. Glassy ones have 0.15 to 0.4 of it, and some lie between.", "The hybrid's gaps of these glasses can miss those of real films by about 2 eV either way. Silica's is 9.9 eV against a measured 8.9 (Afanas'ev and Stesmans, 2000).", "The quick quench leaves defects in some films, such as molecules of water, or silicon with under four anions."], "this_stack": {"electron_barrier_ev": 0.93, "hole_barrier_ev": 2.603, "r2scan_gap_at_one_k_point_ev": 1.731}, "mean_of_all_stacks": {"electron_barrier_ev": 0.868, "hole_barrier_ev": 2.665, "percent_with_a_gap": 100.0}, "partly_crystallised": false, "strongest_bragg_peak_of_the_cations": 0.403, "closest_pair_across_without_hydrogen": {"atoms": "Se–O", "angstrom": 3.0}, "hydrogens_on_no_anion": 0, "oxygens_with_two_or_more_hydrogens": 0, "quench_ps": 14.4, "structure_from_learned_potential": {"lattice_angstrom": [[11.46, 0.0, 0.0], [-5.73, 9.924, 0.0], [0.0, 0.0, 25.011]], "sites_fractional": [["Mo", 0.1677, 0.682, 0.0626], ["Se", 0.8355, 0.3493, 0.9955], ["Se", 0.8344, 0.3495, 0.1286], ["Mo", 0.3342, 0.0153, 0.0621], ["Se", 0.0017, 0.6824, 0.9963], ["Se", 0.0006, 0.6808, 0.1283], ["Mo", 0.1673, 0.1816, 0.063], ["Se", 0.8342, 0.8487, 0.9969], ["Se", 0.8342, 0.8481, 0.1296], ["Mo", 0.3333, 0.5142, 0.0631], ["Se", 0.0011, 0.1815, 0.9967], ["Se", 0.0016, 0.1829, 0.1293], ["Mo", 0.5004, 0.8482, 0.0631], ["Se", 0.1677, 0.5149, 0.9966], ["Se", 0.1667, 0.5151, 0.1288], ["Mo", 0.5012, 0.3494, 0.0617], ["Se", 0.1659, 0.0147, 0.9973], ["Se", 0.1683, 0.0152, 0.1288], ["Mo", 0.6675, 0.6819, 0.063], ["Se", 0.333, 0.3481, 0.9963], ["Se", 0.335, 0.3481, 0.1288], ["Mo", 0.8359, 0.0156, 0.0634], ["Se", 0.4998, 0.6805, 0.9974], ["Se", 0.5003, 0.6815, 0.1292], ["Mo", 0.6693, 0.1844, 0.062], ["Se", 0.3349, 0.8483, 0.9963], ["Se", 0.3342, 0.8494, 0.1289], ["Mo", 0.8345, 0.515, 0.062], ["Se", 0.5009, 0.1821, 0.9956], ["Se", 0.503, 0.1841, 0.1267], ["Mo", 0.0007, 0.848, 0.0631], ["Se", 0.6681, 0.5168, 0.9961], ["Se", 0.6676, 0.5147, 0.1285], ["Mo", 0.0006, 0.3485, 0.0626], ["Se", 0.6693, 0.0163, 0.998], ["Se", 0.6678, 0.0166, 0.1287], ["Ti", 0.4043, 0.917, 0.4769], ["O", 0.2405, 0.8308, 0.5188], ["O", 0.4794, 0.8179, 0.5104], ["O", 0.0086, 0.4769, 0.3267], ["O", 0.6826, 0.0301, 0.5783], ["O", 0.3882, 0.1075, 0.235], ["O", 0.31, 0.6857, 0.5957], ["Hf", 0.9512, 0.1243, 0.4319], ["Hf", 0.5741, 0.3738, 0.7975], ["O", 0.176, 0.945, 0.7721], ["Hf", 0.8935, 0.7629, 0.5312], ["Hf", 0.9867, 0.9193, 0.7464], ["Hf", 0.617, 0.8177, 0.4544], ["O", 0.6659, 0.2794, 0.5894], ["O", 0.7569, 0.7408, 0.4719], ["O", 0.7446, 0.558, 0.764], ["O", 0.6996, 0.1655, 0.6831], ["O", 0.211, 0.3942, 0.6431], ["O", 0.0044, 0.0847, 0.5069], ["Hf", 0.3703, 0.397, 0.6024], ["Ti", 0.4685, 0.6123, 0.349], ["O", 0.057, 0.9282, 0.5624], ["O", 0.7548, 0.4531, 0.319], ["O", 0.2852, 0.1739, 0.3273], ["Ti", 0.8669, 0.6011, 0.7106], ["O", 0.2222, 0.6946, 0.6965], ["O", 0.3709, 0.8768, 0.7585], ["O", 0.6533, 0.3974, 0.8678], ["Ti", 0.5958, 0.0728, 0.624], ["O", 0.5298, 0.5089, 0.3153], ["O", 0.8401, 0.7228, 0.3161], ["O", 0.2092, 0.6502, 0.3956], ["Hf", 0.5098, 0.2153, 0.5353], ["O", 0.8155, 0.564, 0.6372], ["O", 0.2612, 0.204, 0.6232], ["O", 0.3771, 0.3148, 0.8319], ["O", 0.6251, 0.7326, 0.3829], ["O", 0.5481, 0.2318, 0.3392], ["Ti", 0.1648, 0.7015, 0.5772], ["Ti", 0.6087, 0.4335, 0.356], ["O", 0.439, 0.1631, 0.7822], ["O", 0.0613, 0.0568, 0.8138], ["O", 0.8693, 0.2653, 0.7946], ["Hf", 0.5965, 0.5129, 0.4784], ["O", 0.5308, 0.4553, 0.6468], ["O", 0.9394, 0.0629, 0.7268], ["Ti", 0.1324, 0.028, 0.4962], ["Hf", 0.425, 0.7494, 0.7146], ["Hf", 0.2604, 0.1116, 0.82], ["O", 0.4385, 0.0639, 0.5917], ["O", 0.7889, 0.8243, 0.5814], ["O", 0.5126, 0.9282, 0.671], ["O", 0.2062, 0.2506, 0.7431], ["Hf", 0.5234, 0.0766, 0.7383], ["O", 0.2854, 0.0432, 0.8876], ["O", 0.1782, 0.5943, 0.5033], ["O", 0.7249, 0.5733, 0.5488], ["Ti", 0.3912, 0.6392, 0.5409], ["O", 0.8934, 0.9558, 0.3926], ["O", 0.4672, 0.3728, 0.4145], ["O", 0.8375, 0.2189, 0.4187], ["O", 0.8983, 0.3462, 0.5276], ["O", 0.3371, 0.0184, 0.6854], ["O", 0.0198, 0.7501, 0.7264], ["O", 0.6285, 0.0343, 0.7874], ["O", 0.9674, 0.4932, 0.4341], ["O", 0.995, 0.7044, 0.3821], ["O", 0.792, 0.8285, 0.7898], ["Hf", 0.0905, 0.1842, 0.6703], ["O", 0.2762, 0.8807, 0.4231], ["O", 0.1504, 0.3645, 0.8273], ["O", 0.5028, 0.6171, 0.5834], ["O", 0.3028, 0.4793, 0.3771], ["O", 0.3415, 0.9299, 0.3202], ["O", 0.5713, 0.701, 0.6848], ["O", 0.1658, 0.1335, 0.4346], ["O", 0.541, 0.756, 0.7781], ["O", 0.4685, 0.3698, 0.5334], ["Ti", 0.099, 0.424, 0.526], ["O", 0.0828, 0.3414, 0.4631], ["O", 0.4138, 0.7202, 0.3206], ["Hf", 0.2342, 0.0151, 0.6141], ["Hf", 0.3089, 0.4171, 0.7832], ["Ti", 0.3818, 0.099, 0.3065], ["O", 0.0113, 0.6651, 0.2577], ["Hf", 0.0057, 0.2033, 0.7907], ["Hf", 0.8552, 0.769, 0.3955], ["Ti", 0.8278, 0.34, 0.4608], ["O", 0.0888, 0.9981, 0.6745], ["O", 0.0406, 0.5115, 0.6023], ["Hf", 0.6706, 0.6426, 0.6293], ["Hf", 0.1039, 0.7072, 0.4521], ["O", 0.0781, 0.256, 0.3693], ["Ti", 0.3501, 0.8086, 0.3658], ["O", 0.4931, 0.6142, 0.4771], ["O", 0.7673, 0.9932, 0.4807], ["O", 0.4938, 0.8762, 0.4135], ["O", 0.2966, 0.5449, 0.73], ["O", 0.8005, 0.7372, 0.6949], ["Hf", 0.0958, 0.441, 0.3872], ["Ti", 0.6569, 0.6836, 0.749], ["O", 0.0126, 0.3072, 0.7113], ["Hf", 0.2683, 0.2806, 0.3847], ["Hf", 0.8246, 0.4601, 0.5728], ["Hf", 0.8421, 0.0153, 0.5611], ["Hf", 0.6813, 0.9168, 0.8214], ["O", 0.5128, 0.093, 0.4793], ["Hf", 0.126, 0.494, 0.6783], ["O", 0.7142, 0.5521, 0.4088], ["O", 0.5915, 0.8451, 0.8892], ["Ti", 0.9349, 0.5846, 0.3208], ["O", 0.5181, 0.5152, 0.7737], ["O", 0.6903, 0.3694, 0.4894], ["O", 0.9669, 0.1516, 0.6095], ["O", 0.6718, 0.3007, 0.7513], ["O", 0.2669, 0.4458, 0.5432], ["Ti", 0.2229, 0.8572, 0.7179], ["Ti", 0.8285, 0.2999, 0.732], ["O", 0.9388, 0.4818, 0.7098], ["O", 0.2919, 0.104, 0.5296], ["O", 0.0197, 0.845, 0.4633], ["O", 0.1574, 0.8109, 0.626], ["O", 0.8655, 0.0713, 0.8518], ["O", 0.9782, 0.6413, 0.5289], ["H", 0.3863, 0.0361, 0.2139], ["H", 0.6324, 0.2437, 0.3255], ["H", 0.9913, 0.7333, 0.2459], ["H", 0.7605, 0.6961, 0.295], ["H", 0.5988, 0.3605, 0.8992], ["H", 0.2712, 0.9544, 0.8937], ["H", 0.9181, 0.0321, 0.8649], ["H", 0.6091, 0.9001, 0.9205]]}, "structure_after_r2scan": {"lattice_angstrom": [[11.46, 0.0, 0.0], [-5.73, 9.924, 0.0], [0.0, 0.0, 25.011]], "sites_fractional": [["Mo", 0.1804, 0.7267, 0.0643], ["Se", 0.8486, 0.3946, 0.9971], ["Se", 0.847, 0.3939, 0.1306], ["Mo", 0.3476, 0.0614, 0.0637], ["Se", 0.0147, 0.7276, 0.9975], ["Se", 0.0137, 0.7274, 0.1302], ["Mo", 0.1808, 0.2275, 0.0647], ["Se", 0.8473, 0.8938, 0.9975], ["Se", 0.848, 0.894, 0.1308], ["Mo", 0.3466, 0.5598, 0.0651], ["Se", 0.0147, 0.2273, 0.9979], ["Se", 0.0139, 0.2273, 0.1309], ["Mo", 0.5146, 0.8933, 0.0645], ["Se", 0.1809, 0.5601, 0.998], ["Se", 0.1797, 0.5601, 0.1312], ["Mo", 0.5144, 0.3949, 0.0636], ["Se", 0.1802, 0.0618, 0.998], ["Se", 0.1812, 0.0604, 0.1308], ["Mo", 0.6811, 0.7273, 0.0645], ["Se", 0.3465, 0.3942, 0.9978], ["Se", 0.3483, 0.3935, 0.1311], ["Mo", 0.8481, 0.0605, 0.0643], ["Se", 0.5127, 0.7245, 0.9988], ["Se", 0.5145, 0.727, 0.1312], ["Mo", 0.6817, 0.2284, 0.0634], ["Se", 0.3478, 0.8934, 0.998], ["Se", 0.3476, 0.8943, 0.1302], ["Mo", 0.8477, 0.5604, 0.0639], ["Se", 0.514, 0.2278, 0.997], ["Se", 0.5162, 0.2297, 0.1291], ["Mo", 0.0143, 0.8943, 0.064], ["Se", 0.6815, 0.5617, 0.9975], ["Se", 0.6812, 0.5603, 0.1306], ["Mo", 0.0138, 0.3938, 0.0643], ["Se", 0.6816, 0.0607, 0.9981], ["Se", 0.6813, 0.0617, 0.1304], ["Ti", 0.3995, 0.902, 0.4754], ["O", 0.2363, 0.817, 0.5182], ["O", 0.475, 0.8043, 0.5094], ["O", 0.0009, 0.4577, 0.3285], ["O", 0.6785, 0.0199, 0.576], ["O", 0.4099, 0.1044, 0.2364], ["O", 0.3054, 0.6733, 0.5949], ["Hf", 0.9473, 0.1073, 0.4312], ["Hf", 0.5674, 0.3615, 0.7977], ["O", 0.1744, 0.9394, 0.768], ["Hf", 0.8894, 0.7507, 0.5303], ["Hf", 0.982, 0.9078, 0.7454], ["Hf", 0.6119, 0.8033, 0.4536], ["O", 0.6615, 0.2731, 0.5876], ["O", 0.7532, 0.7277, 0.4708], ["O", 0.7388, 0.5475, 0.7639], ["O", 0.6878, 0.1545, 0.6807], ["O", 0.2058, 0.3827, 0.6414], ["O", 0.9948, 0.0576, 0.5053], ["Hf", 0.3684, 0.3865, 0.6028], ["Ti", 0.462, 0.5958, 0.3491], ["O", 0.0577, 0.9121, 0.5614], ["O", 0.7491, 0.44, 0.3182], ["O", 0.2855, 0.1617, 0.3269], ["Ti", 0.8627, 0.5899, 0.7108], ["O", 0.2171, 0.6805, 0.6974], ["O", 0.3679, 0.8672, 0.7569], ["O", 0.6502, 0.3864, 0.8664], ["Ti", 0.5862, 0.0534, 0.6232], ["O", 0.5212, 0.49, 0.3157], ["O", 0.8386, 0.7092, 0.3153], ["O", 0.2043, 0.6336, 0.3961], ["Hf", 0.5069, 0.2038, 0.5341], ["O", 0.815, 0.559, 0.6368], ["O", 0.2605, 0.1938, 0.623], ["O", 0.3691, 0.299, 0.8305], ["O", 0.6186, 0.7175, 0.3824], ["O", 0.5476, 0.2155, 0.3436], ["Ti", 0.1606, 0.69, 0.5773], ["Ti", 0.6036, 0.4178, 0.356], ["O", 0.436, 0.1497, 0.7844], ["O", 0.0572, 0.0459, 0.812], ["O", 0.8646, 0.2561, 0.7934], ["Hf", 0.5925, 0.4988, 0.4781], ["O", 0.5295, 0.4463, 0.6473], ["O", 0.9349, 0.0507, 0.7247], ["Ti", 0.1302, 0.0109, 0.4952], ["Hf", 0.4212, 0.7365, 0.716], ["Hf", 0.2542, 0.0941, 0.8205], ["O", 0.4345, 0.0522, 0.5904], ["O", 0.7875, 0.8142, 0.5811], ["O", 0.5062, 0.9093, 0.6687], ["O", 0.2006, 0.2415, 0.7406], ["Hf", 0.5168, 0.0675, 0.7369], ["O", 0.2633, 0.008, 0.8856], ["O", 0.1714, 0.5773, 0.5035], ["O", 0.7226, 0.5608, 0.5478], ["Ti", 0.3877, 0.626, 0.5406], ["O", 0.8899, 0.9407, 0.3913], ["O", 0.4627, 0.3581, 0.4153], ["O", 0.8364, 0.206, 0.4182], ["O", 0.8928, 0.3334, 0.5284], ["O", 0.3371, 0.0085, 0.6843], ["O", 0.0159, 0.7378, 0.7276], ["O", 0.6296, 0.0245, 0.7816], ["O", 0.9627, 0.4779, 0.4354], ["O", 0.9885, 0.6846, 0.3819], ["O", 0.7868, 0.8188, 0.7905], ["Hf", 0.0861, 0.1723, 0.6686], ["O", 0.2695, 0.8642, 0.4221], ["O", 0.1435, 0.353, 0.8252], ["O", 0.5011, 0.6082, 0.5839], ["O", 0.2982, 0.4642, 0.379], ["O", 0.3354, 0.9165, 0.32], ["O", 0.5696, 0.6917, 0.6862], ["O", 0.163, 0.1216, 0.4351], ["O", 0.5341, 0.7424, 0.78], ["O", 0.4658, 0.3584, 0.5339], ["Ti", 0.0942, 0.4085, 0.5279], ["O", 0.075, 0.3236, 0.4653], ["O", 0.4049, 0.7019, 0.3207], ["Hf", 0.2316, 0.0052, 0.6136], ["Hf", 0.3038, 0.404, 0.783], ["Ti", 0.3847, 0.0879, 0.307], ["O", 0.0121, 0.6485, 0.2581], ["Hf", 0.0004, 0.1919, 0.789], ["Hf", 0.8518, 0.7536, 0.3944], ["Ti", 0.823, 0.3241, 0.4613], ["O", 0.0839, 0.9857, 0.6724], ["O", 0.0369, 0.4999, 0.6025], ["Hf", 0.6675, 0.6347, 0.6305], ["Hf", 0.0985, 0.6908, 0.4519], ["O", 0.0751, 0.2415, 0.3699], ["Ti", 0.3428, 0.7922, 0.3649], ["O", 0.4903, 0.6011, 0.4774], ["O", 0.7614, 0.9794, 0.4794], ["O", 0.4876, 0.86, 0.4121], ["O", 0.2942, 0.5309, 0.7281], ["O", 0.7989, 0.7284, 0.6959], ["Hf", 0.0898, 0.4239, 0.3886], ["Ti", 0.6545, 0.6725, 0.7509], ["O", 0.0044, 0.2925, 0.7092], ["Hf", 0.2655, 0.266, 0.3843], ["Hf", 0.8223, 0.4507, 0.5739], ["Hf", 0.8368, 0.0031, 0.5599], ["Hf", 0.6732, 0.9085, 0.8211], ["O", 0.5064, 0.0777, 0.4786], ["Hf", 0.1215, 0.4805, 0.6785], ["O", 0.7086, 0.5394, 0.4079], ["O", 0.5779, 0.8612, 0.8887], ["Ti", 0.9304, 0.5671, 0.3203], ["O", 0.5129, 0.5041, 0.7751], ["O", 0.6834, 0.3542, 0.4863], ["O", 0.9678, 0.1438, 0.6053], ["O", 0.665, 0.2901, 0.75], ["O", 0.266, 0.4346, 0.5427], ["Ti", 0.2182, 0.8442, 0.7161], ["Ti", 0.8208, 0.2876, 0.7311], ["O", 0.9327, 0.4695, 0.7089], ["O", 0.2888, 0.0934, 0.5289], ["O", 0.0149, 0.8278, 0.4619], ["O", 0.1578, 0.8006, 0.6273], ["O", 0.8607, 0.0597, 0.8492], ["O", 0.975, 0.6293, 0.529], ["H", 0.399, 0.0299, 0.2144], ["H", 0.6312, 0.2245, 0.3302], ["H", 0.9968, 0.7189, 0.245], ["H", 0.7644, 0.6864, 0.2915], ["H", 0.6169, 0.3643, 0.9023], ["H", 0.3123, 0.9646, 0.8965], ["H", 0.9136, 0.0211, 0.8625], ["H", 0.5918, 0.9231, 0.9173]]}, "definitions": "The barrier for holes is the channel's valence edge less the insulator's, and that for electrons is the insulator's conduction edge less the channel's. By our own rule, the glass's valence edge passes over one filled level for every 20 anions, which in oxides usually puts it 0.2 to 0.7 eV under the highest, and with nitrogen can put it further. Its conduction edge passes over up to as many empty levels that are spread over fewer than ten atoms.", "run_times": ["r²SCAN and HSE06 on the channel in our DFT code, 2 runs (3 to 12 atoms): 10 to 58 s each on 16 vCPUs (AMD EPYC).", "melt, quench and vibrations of the glass with PET-MAD, 6 runs (105 atoms): 1,919 to 3,175 s each on 4 vCPUs (AMD EPYC).", "r²SCAN relaxation of the glass in our DFT code, 6 runs (105 atoms): 136 to 359 s each on 16 vCPUs (AMD EPYC).", "levels of the glass in our DFT code, once with HSE06 and twice with dielectric-dependent PBE0, 6 runs (105 atoms): 445 to 846 s each on 16 vCPUs (AMD EPYC, Intel Xeon).", "melt and quench of the film with PET-MAD, 16 runs (132 atoms): 1,866 to 3,560 s each on 4 vCPUs (AMD EPYC).", "relaxation of the sheet on the film with PET-MAD and D3, 16 runs (168 atoms): 516 to 724 s each on 4 vCPUs (AMD EPYC).", "r²SCAN+rVV10 relaxation of the stack in our DFT code, 16 runs (168 atoms): 108 to 250 s each on 16 vCPUs (AMD EPYC, Intel Xeon)."]}